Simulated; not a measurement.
{"formula": "AgCu2O4", "space_group": "I4_1/a", "property": "plasma frequency and Fermi velocity", "method": {"name": "r²SCAN", "program": "The DFT code and BoltzTraP2 26.3.1", "known_error": "In our tests on 28 metals, its plasma frequencies missed the measured ones by 13% in the median and were mostly too high, most of all in the magnets Fe and FeSn, at 1.7 and 2.6 times the measured."}, "notes": ["BoltzTraP2 interpolated the bands from 4064 irreducible k-points. The sums over the Fermi surface are at 300 K, without spin–orbit coupling. The plasma frequency is Drude's, unscreened. All electrons are taken to have one mean free path λ, which isn't calculated. Correlations that make electrons heavier are left out.", "The remaining notes are on the crystal's structure and ground state.", "r²SCAN binds monovalent Cu in oxides too weakly against divalent Cu and the metal, by about 0.1 eV for each Cu atom in our test against measurement. So it makes Cu₂O unstable against CuO and Cu, though the real one is stable."], "caution": "The crystal's structure or ground state is in some doubt; see the notes after the results.", "values": {"plasma_frequency_eV": 2.04, "rms_fermi_velocity_1e5_m_per_s": 1.99, "resistivity_times_mean_free_path_1e-16_ohm_m2": 26.4, "lowest_plasma_frequency_eV": 1.61, "highest_plasma_frequency_eV": 2.23, "resistivity_times_mean_free_path_along_best_axis_1e-16_ohm_m2": 22.3, "resistivity_times_mean_free_path_along_worst_axis_1e-16_ohm_m2": 42.2}, "structure": {"origin_choice": 2, "cell": {"a": 5.465, "c": 10.087}, "sites": [["Ag", "4a", 0, 0.25, 0.125], ["Cu", "8d", 0, 0, 0.5], ["O", "16f", 0.1911, 0.0265, 0.3508]], "relaxed_in": "r²SCAN", "starting_structure": "a calculated one from the Alexandria database"}, "ground_state": {"method": "r²SCAN", "program": "dft", "energy_above_hull_meV_per_atom": 59, "magnetic_order": "none"}, "notes_on_the_results": {"notes": ["The plasma frequency is 2.23 eV in the ab plane and 1.61 along c, with a root mean square of 2.04. On their own k-mesh, these sums have 0.43 states per eV and atom at the Fermi level.", "The resistivity times λ is 22.3 × 10⁻¹⁶ Ω m² in the ab plane and 42.2 along c, with a harmonic mean of 26.4.", "The remaining notes are on the crystal's structure and ground state.", "By the formula's charges, there are holes on its Cu, its Ag or its anions, which r²SCAN may spread too far. So the real crystal may have moments or a gap, as most other salts with such holes do in our calculations."]}, "run_times": {"this_property": ["r²SCAN single point with band energies, 13 runs (14 atoms, 300 k-points): from 8 s (bands at 87 k-points) to 38 s (bands at 534 k-points) on 16 vCPUs (Intel Xeon), summing to 4.8 min.", "BoltzTraP2, band interpolation and Boltzmann transport, 4 runs (14 atoms, 4 bands): from 3 s (242 irreducible k-points) to 16 s (1,478 irreducible k-points) on 4 vCPUs (AMD EPYC), summing to 28 s.", "BoltzTraP2, band interpolation and Boltzmann transport (14 atoms, 4 bands, 4,064 irreducible k-points): 52 s on 32 vCPUs (Intel Xeon).", "Together these used 1.8 vCPU-hours."]}}